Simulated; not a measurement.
{"formula": "HgCd2O3", "space_group": "Imm2", "property": "optical response and colour of a metal", "method": {"name": "r²SCAN", "program": "dft", "known_error": "In our tests on 21 metals, its reflectance near 633 nm missed the measured one by 4 percentage points in the median, but by 19 to 28 in copper, TiN and AuAl₂, and in an earlier test by 38 in VN."}, "notes": ["The spectrum is that of independent particles, without local fields or spin–orbit coupling. The free electrons' damping isn't calculated, but taken as 0.1 eV. The transitions between bands are smeared by 0.1 eV, and their lifetimes, which would smooth peaks and dips, are left out.", "A reflectance is a flat surface's at normal incidence, and the colour is that of its mirror reflection in daylight. They and ε are means over polarisations. The film is free-standing and has that mean ε, and the sunlight is AM1.5G. The sphere is far smaller than the wavelength, and a value for a range is a mean over photon energy.", "The remaining notes are on the crystal's structure and ground state.", "The ground state's two gaps alone don't show whether spin–orbit coupling has inverted the bands."], "caution": "Some of these results are doubtful; see the notes after them.", "values": {"unscreened_plasma_energy_of_free_electrons_eV": null, "polarisation_of_plasmon_and_onset": "none, as they are those of the mean ε", "lowest_plasmon_eV": null, "interband_onset_eV": null, "reflectance_percent": {"450 nm": 14, "550 nm": 15, "633 nm": 16, "650 nm": 16}, "permittivity_at_633_nm": {"ε1": 3.9, "ε2": 2.7}, "interband_ε2": {"0.5 eV": 5.8, "0.75 eV": 4.9, "1 eV": 4.1, "1.25 eV": 3.5, "1.5 eV": 3.1, "2 eV": 2.6, "3 eV": 2.2, "5 eV": 1.8}, "colour_CIELAB": {"L*": 46, "a*": 1, "b*": 3, "C*": 3}, "sunlight_absorbed_by_an_opaque_piece_percent": 82, "daylight_through_a_10_nm_film_percent": 75, "width_of_hyperbolic_range_eV": 0.0, "absorption_of_a_small_sphere_in_water_um2_per_um3": {"400 to 700 nm": 11, "700 to 1350 nm": 6.7}, "mean_interband_ε2_from_800_to_2500_nm": 4.2}, "structure": {"cell": {"a": 3.616, "b": 10.871, "c": 5.12}, "sites": [["Hg", "2a", 0, 0, 0], ["Cd", "4d", 0, 0.3329, 0.0072], ["O", "2b", 0, 0.5, 0.7689], ["O", "4d", 0, 0.1714, 0.7496]], "relaxed_in": "r²SCAN", "starting_structure": "a calculated one from the Alexandria database"}, "ground_state": {"method": "r²SCAN", "program": "dft", "energy_above_hull_meV_per_atom": 136, "magnetic_order": "none"}, "notes_on_the_results": {"notes": ["In this method it is a semimetal, whose few free carriers depend on how the Fermi level is smeared. Their plasma energy comes out about 0.2 eV, which is too rough to count as a value, and the plasmon gets none either.", "Up to 8 eV, the mean ε₂ of the transitions between bands has a local peak of 2.5 at 4.5 eV. It is already over 1 at 0.3 eV, the lowest energy that is looked at, so no onset is given.", "Between 0.5 and 5 eV, a small sphere of it in water absorbs with its most prominent peak at 4.72 eV, where its cross-section for each volume is 26 μm² per μm³ and ε is 2.4 + 2.4i for the polarisation that absorbs most. The sphere's plasmon needs ε₁ near −3.5 and a small ε₂.", "The remaining notes are on the crystal's structure and ground state.", "Another structure of this formula, one from Alexandria in space group R-3m, lies 130 meV per atom below the crystal.", "The ground state's bands, in r²SCAN, touch or overlap only slightly, and that functional can close a real gap."]}, "run_times": {"this_property": ["r²SCAN single point with independent-particle optics (6 atoms, 576 k-points, 31 empty bands): 19 min on 4 vCPUs (AMD EPYC)."]}}